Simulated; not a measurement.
{"material": "amorphous SiO₂/largely crystalline HfO₂ with an oxide layer of 50% Tc and 50% Yb", "family": "dipole layers between amorphous silica and largely crystalline hafnia", "design": {"dopant": "Tc", "codopant": "Yb", "share": 50}, "added_cations_1e14_per_cm2": {"Tc": 3.63, "Yb": 3.63}, "method": "Learned potentials made this structure. NEP89 quenched the two films, and PET-MAD relaxed them, and then, with every mass set to 25 u, melted the middle of the stack at 5000 K, held it at 3200 K for 4.5 ps, cooled it to 1400 K in 9 ps and then to 100 K, and relaxed it. r²SCAN in VASP at 420 eV (PAW, Γ point, dipole correction) then relaxed it for up to 12 steps, towards 0.12 eV/Å. Atoms tagged 0 stayed where the potentials put them, and those tagged 2 moved as one body. A threshold shift is the vacuum step of a blank, which is the same stack with a layer of HfO₂, less this stack's. The learned potential is poor for open 4f shells, so it melted Lu in place of Yb, and only the DFT relaxation tells the two apart. There Yb is trivalent, with its 4f electrons held in the core, so their levels are left out of the gap. In trials with Tc alone, no chain of bonds joined the silica to the hafnia in 8 of 11 cells. The shift of such a cell is that of two separate faces with the oxide between them, and not of a bonded gate stack. Our DFT code has no PAW file of Eu, Gd or Yb with 4f in the core, so VASP calculated these cells. The undoped ones are our DFT code's.", "check_against_measurements": "This method missed its check: for six elements, differences between mean shifts were 0.32 V off, where 0.25 was allowed and predicting no change gives 0.44. That supports a large change's direction, and not its size. The other quantities are unchecked. No measured shift was compared for Tc. No measured shift was compared for Yb.", "limits": "There is no silicon channel, gate metal or fixed charge, and the layer was put at the interface by hand. The potentials have no explicit long-range electrostatics. PET-MAD's energies favour large dipoles more than r²SCAN's do, so it probably exaggerates differences between layers. The slab's free faces can set its gap. The melt's height is fixed by an assumed volume for each oxide, which the added thickness mostly repeats.", "note": "This is one small glass. Its step scatters from glass to glass by 0.6 to 1.2 V, depending on the layer, so only the mean of many is a prediction. A state's shares are of its weight inside VASP's PAW spheres, and another division would give other shares.", "zero_of_the_shifts": "The blank only adds HfO₂ to HfO₂, which should shift nothing, yet its vacuum step lies 0.26 ± 0.05 V from that of the stack with no layer, for an unknown cause. So the zero of these shifts is unsure by about that much, and those from the blank were mostly more negative than the measured ones.", "r2SCAN": {"vacuum_step_hafnia_less_silica_eV": -1.38, "slab_gap_eV": 1.299, "highest_filled_state_shares": {"O": 0.94, "Si": 0.0, "Hf": 0.06, "Tc": 0.0, "Yb": 0.0}, "lowest_empty_state_shares": {"O": 0.36, "Si": 0.0, "Hf": 0.04, "Tc": 0.59, "Yb": 0.01}, "threshold_shift_V": -0.212, "largest_force_left_eV_per_angstrom": 1.648, "dopants": {"Tc": {"effective_coordination_number": 3.94, "oxygen_bond_angstrom": 1.703, "share_of_its_oxygens_on_Si": 0.0, "share_of_its_oxygens_on_Hf": 0.38}, "Yb": {"effective_coordination_number": 4.75, "oxygen_bond_angstrom": 2.168, "share_of_its_oxygens_on_Si": 0.14, "share_of_its_oxygens_on_Hf": 0.57}}, "Si_O_Si_bridges": 46, "oxygens_on_one_Si": 4, "O_O_bonds": 0}, "structure_from_the_learned_potentials": {"cell_angstrom": [10.5, 10.5, 31.0], "elements": "O O O Si O Si O Si O O O Si Si O Si O Si O O Si O O O Si Si O O O Si Si O Si O Si O Si O Si O Si O O Si O Si O O O O Si O O O O O O O O O O Si O Si O Si O O O O O Si O O O O O Hf O Hf Hf Hf Hf O O O O Hf O O Hf O O Hf O O Hf O O Hf O O O Hf O O O O Hf O Hf Hf O O O Hf O Hf O Hf O Hf O O Hf O O O O O O O O O O Hf Hf O Hf O Hf O O Hf O O O O O O O O Tc Yb Tc O O O O O O O O Yb O Tc O O O Yb Yb O Tc", "tags": "0001011001011100000101101101110001101010100110110100101011000011010100011111211122112121222222122211211121212212221112121112222121121121221221121111111111111111111111111111", "positions_angstrom": [[5.747, 2.725, 7.707], [1.735, 3.892, 5.738], [0.318, 4.396, 7.885], [6.254, 3.043, 9.22], [6.294, 5.914, 7.567], [4.704, 3.615, 11.74], [1.381, 3.643, 10.166], [0.259, 4.372, 6.258], [9.318, 0.576, 5.477], [7.549, 5.28, 12.346], [5.131, 6.697, 5.471], [8.986, 8.785, 12.475], [0.752, 4.873, 9.358], [8.319, 1.499, 12.135], [8.843, 1.992, 6.137], [10.344, 5.91, 5.854], [7.461, 5.685, 8.669], [9.013, 8.357, 6.117], [1.593, 8.544, 7.841], [6.302, 8.9, 11.342], [6.5, 4.325, 5.516], [5.502, 8.859, 9.932], [10.048, 10.006, 12.324], [5.953, 2.95, 6.118], [1.513, 7.768, 9.238], [5.906, 7.56, 12.152], [3.918, 0.04, 8.704], [9.983, 5.412, 10.268], [9.346, 6.925, 10.345], [4.135, 8.933, 9.088], [9.634, 3.344, 5.647], [9.035, 6.769, 6.319], [1.346, 0.962, 8.509], [1.528, 3.264, 11.768], [5.756, 2.491, 12.322], [6.416, 5.857, 5.938], [10.451, 7.956, 9.716], [2.049, 9.017, 6.358], [6.75, 1.724, 10.023], [10.226, 0.905, 8.54], [7.75, 6.66, 9.975], [4.352, 7.884, 7.81], [3.193, 3.701, 6.466], [1.741, 6.16, 9.192], [6.214, 6.053, 12.822], [0.735, 9.336, 5.501], [2.83, 8.415, 9.974], [4.939, 5.064, 12.435], [9.304, 1.963, 7.706], [6.741, 1.384, 11.639], [8.743, 6.346, 7.891], [9.842, 10.011, 7.813], [0.837, 4.369, 12.674], [4.4, 3.028, 5.553], [7.941, 8.965, 11.22], [3.531, 5.275, 6.947], [5.073, 3.721, 10.123], [3.157, 3.114, 11.97], [7.236, 1.981, 5.802], [2.794, 10.474, 6.466], [9.833, 9.723, 6.213], [7.792, 6.409, 5.363], [9.825, 0.988, 11.66], [7.818, 1.415, 15.553], [3.943, 6.858, 6.574], [9.743, 0.911, 10.055], [7.516, 4.09, 8.986], [9.596, 7.281, 11.968], [2.828, 7.73, 5.76], [3.059, 2.506, 7.589], [2.815, 0.906, 7.818], [6.069, 10.42, 11.95], [9.221, 7.98, 22.044], [1.998, 8.214, 21.803], [3.803, 0.34, 19.901], [0.514, 2.501, 19.832], [0.425, 5.604, 25.206], [9.256, 2.706, 21.958], [8.484, 6.986, 18.559], [9.203, 3.966, 19.362], [2.176, 8.268, 24.102], [7.424, 5.605, 25.206], [2.121, 2.874, 21.986], [1.89, 2.075, 17.268], [7.425, 6.857, 23.623], [2.376, 5.837, 21.142], [9.174, 8.268, 24.105], [3.764, 3.191, 20.014], [7.422, 4.133, 23.819], [5.671, 3.017, 24.108], [0.423, 9.383, 23.819], [9.172, 4.457, 25.634], [7.425, 0.352, 25.212], [7.422, 1.606, 23.631], [9.397, 2.577, 17.873], [0.424, 0.351, 25.213], [5.679, 9.705, 25.634], [2.174, 4.455, 25.636], [0.36, 6.853, 21.357], [7.725, 5.358, 19.591], [7.427, 9.386, 23.815], [5.729, 8.241, 22.01], [7.579, 8.986, 21.438], [8.914, 0.18, 21.51], [5.669, 1.649, 25.585], [4.522, 5.834, 18.718], [2.172, 6.897, 25.574], [0.203, 1.236, 21.515], [5.674, 6.9, 25.576], [3.923, 5.604, 25.204], [7.468, 1.727, 21.492], [3.92, 4.131, 23.816], [9.172, 9.703, 25.637], [9.176, 1.647, 25.585], [0.178, 1.189, 18.122], [7.311, 8.442, 19.567], [2.257, 9.537, 20.241], [2.171, 1.645, 25.587], [7.841, 7.246, 15.457], [5.671, 4.459, 25.63], [4.121, 6.937, 21.52], [7.474, 2.824, 19.85], [0.509, 10.484, 19.757], [2.172, 3.014, 24.111], [0.424, 6.856, 23.621], [3.924, 6.857, 23.621], [2.176, 9.702, 25.632], [6.252, 0.72, 17.81], [9.176, 6.898, 25.578], [9.762, 5.33, 17.98], [2.945, 0.004, 15.052], [0.424, 1.604, 23.629], [2.112, 0.378, 21.728], [7.046, 6.76, 17.193], [9.172, 3.016, 24.11], [1.919, 4.085, 20.387], [3.921, 1.605, 23.629], [5.677, 8.268, 24.102], [6.384, 6.378, 14.397], [3.926, 0.352, 25.212], [3.928, 9.384, 23.818], [5.298, 5.484, 21.405], [3.803, 1.718, 21.414], [0.424, 4.131, 23.819], [9.401, 7.762, 16.877], [9.408, 5.964, 14.928], [2.067, 9.943, 17.688], [5.628, 2.627, 21.913], [3.257, 6.212, 16.32], [3.922, 8.213, 19.897], [2.027, 4.6, 18.3], [3.646, 7.008, 17.778], [5.812, 4.275, 19.899], [2.46, 3.685, 16.856], [0.312, 0.42, 15.886], [0.632, 1.885, 12.032], [10.212, 7.534, 19.697], [7.069, 9.311, 16.044], [1.5, 4.304, 15.584], [1.376, 8.257, 15.501], [4.543, 8.432, 17.363], [6.387, 0.124, 20.892], [0.337, 6.341, 16.48], [4.104, 3.586, 16.558], [1.7, 9.883, 15.984], [8.433, 8.558, 13.927], [8.986, 10.446, 17.72], [2.038, 7.376, 18.311], [9.517, 5.306, 12.967], [5.441, 9.615, 19.2], [0.013, 4.934, 20.702], [7.565, 0.284, 16.755]]}, "structure_after_r2SCAN": {"cell_angstrom": [10.5, 10.5, 31.0], "elements": "O O O Si O Si O Si O O O Si Si O Si O Si O O Si O O O Si Si O O O Si Si O Si O Si O Si O Si O Si O O Si O Si O O O O Si O O O O O O O O O O Si O Si O Si O O O O O Si O O O O O Hf O Hf Hf Hf Hf O O O O Hf O O Hf O O Hf O O Hf O O Hf O O O Hf O O O O Hf O Hf Hf O O O Hf O Hf O Hf O Hf O O Hf O O O O O O O O O O Hf Hf O Hf O Hf O O Hf O O O O O O O O Tc Yb Tc O O O O O O O O Yb O Tc O O O Yb Yb O Tc", "tags": "0001011001011100000101101101110001101010100110110100101011000011010100011111211122112121222222122211211121212212221112121112222121121121221221121111111111111111111111111111", "positions_angstrom": [[5.747, 2.725, 7.707], [1.735, 3.892, 5.738], [0.318, 4.396, 7.885], [6.248, 3.043, 9.216], [6.294, 5.914, 7.567], [4.656, 3.614, 11.716], [1.344, 3.671, 10.197], [0.259, 4.372, 6.258], [9.318, 0.576, 5.477], [7.563, 5.277, 12.362], [5.131, 6.697, 5.471], [8.942, 8.812, 12.498], [0.732, 4.89, 9.359], [8.28, 1.514, 12.132], [8.843, 1.992, 6.137], [10.344, 5.91, 5.854], [7.461, 5.685, 8.669], [9.013, 8.357, 6.117], [1.593, 8.544, 7.841], [6.306, 8.91, 11.3], [6.5, 4.325, 5.516], [5.522, 8.884, 9.891], [10.004, 10.04, 12.379], [5.953, 2.95, 6.118], [1.511, 7.776, 9.248], [5.918, 7.55, 12.069], [3.918, 0.04, 8.704], [9.971, 5.432, 10.268], [9.338, 6.933, 10.389], [4.138, 8.938, 9.077], [9.634, 3.344, 5.647], [9.035, 6.769, 6.319], [1.346, 0.962, 8.509], [1.461, 3.319, 11.803], [5.696, 2.481, 12.308], [6.416, 5.857, 5.938], [10.462, 7.961, 9.77], [2.049, 9.017, 6.358], [6.733, 1.724, 10.022], [10.226, 0.905, 8.54], [7.75, 6.66, 9.979], [4.352, 7.884, 7.81], [3.193, 3.701, 6.466], [1.735, 6.167, 9.189], [6.195, 6.053, 12.747], [0.735, 9.336, 5.501], [2.837, 8.42, 9.973], [4.926, 5.074, 12.367], [9.304, 1.963, 7.706], [6.705, 1.39, 11.634], [8.743, 6.346, 7.891], [9.842, 10.011, 7.813], [0.756, 4.426, 12.717], [4.4, 3.028, 5.553], [7.947, 8.978, 11.198], [3.531, 5.275, 6.947], [5.045, 3.705, 10.105], [3.098, 3.17, 11.989], [7.236, 1.981, 5.802], [2.794, 10.474, 6.466], [9.833, 9.723, 6.213], [7.792, 6.409, 5.363], [9.793, 1.011, 11.672], [6.475, 1.525, 15.795], [3.943, 6.858, 6.574], [9.76, 0.905, 10.067], [7.516, 4.09, 8.986], [9.564, 7.306, 12.023], [2.828, 7.73, 5.76], [3.059, 2.506, 7.589], [2.815, 0.906, 7.818], [6.06, 10.412, 11.939], [8.25, 7.766, 22.022], [1.116, 7.997, 22.018], [2.754, 0.089, 20.02], [-0.573, 2.443, 19.941], [-0.568, 5.401, 25.271], [8.249, 2.535, 22.064], [7.55, 6.901, 18.584], [8.229, 3.918, 19.488], [1.183, 8.065, 24.166], [6.431, 5.402, 25.271], [1.084, 2.617, 22.076], [0.911, 1.801, 17.498], [6.432, 6.654, 23.688], [1.385, 5.588, 21.362], [8.181, 8.065, 24.169], [2.725, 2.985, 20.137], [6.43, 3.93, 23.884], [4.678, 2.814, 24.173], [-0.57, 9.18, 23.884], [8.18, 4.254, 25.698], [6.433, 0.149, 25.277], [6.429, 1.403, 23.696], [8.512, 2.754, 17.853], [-0.569, 0.148, 25.278], [4.686, 9.502, 25.699], [1.181, 4.251, 25.701], [-0.528, 6.69, 21.517], [6.748, 5.289, 19.608], [6.434, 9.182, 23.88], [4.713, 8.097, 22.028], [6.612, 8.837, 21.527], [7.933, 0.013, 21.605], [4.676, 1.446, 25.65], [4.197, 5.357, 18.382], [1.179, 6.694, 25.639], [-0.784, 1.081, 21.585], [4.681, 6.696, 25.641], [2.93, 5.401, 25.269], [6.478, 1.544, 21.569], [2.928, 3.928, 23.881], [8.179, 9.5, 25.702], [8.183, 1.444, 25.65], [-0.992, 1.182, 18.219], [6.444, 8.278, 19.647], [1.093, 9.21, 20.286], [1.178, 1.441, 25.652], [7.528, 7.405, 15.444], [4.678, 4.256, 25.695], [3.078, 6.799, 21.595], [6.575, 2.672, 19.934], [-0.52, 10.454, 19.753], [1.179, 2.811, 24.176], [-0.569, 6.653, 23.686], [2.931, 6.654, 23.686], [1.184, 9.499, 25.697], [4.87, 0.314, 17.707], [8.184, 6.694, 25.643], [8.925, 5.385, 18.238], [2.121, -0.09, 15.568], [-0.569, 1.401, 23.694], [1.031, 0.133, 21.776], [6.43, 6.735, 17.064], [8.179, 2.813, 24.175], [0.903, 3.887, 20.558], [2.928, 1.402, 23.694], [4.684, 8.065, 24.167], [6.278, 6.403, 14.315], [2.933, 0.148, 25.277], [2.936, 9.181, 23.883], [4.25, 5.377, 21.315], [2.758, 1.45, 21.48], [-0.569, 3.928, 23.884], [8.766, 7.809, 17.126], [9.082, 6.086, 15.063], [1.311, 9.265, 17.944], [4.625, 2.426, 21.955], [4.003, 5.923, 15.637], [2.766, 7.943, 19.928], [1.146, 4.409, 18.464], [3.727, 6.504, 17.154], [4.84, 4.019, 20.003], [1.478, 3.406, 17.102], [-0.575, 0.119, 16.352], [0.567, 1.942, 12.07], [10.126, 7.697, 19.805], [6.392, 9.309, 15.81], [0.638, 4.116, 15.812], [0.608, 8.137, 15.509], [4.23, 8.108, 17.382], [5.438, -0.055, 20.916], [-0.309, 6.291, 16.87], [3.102, 3.223, 16.803], [0.856, 9.615, 16.313], [8.295, 8.609, 13.928], [7.65, 10.682, 17.9], [1.988, 6.548, 17.204], [9.435, 5.37, 13.141], [4.341, 9.31, 19.39], [-0.979, 4.859, 20.813], [6.311, 0.227, 16.785]]}, "run_times": ["melt and quench of 2 cells with the learned potential PET-MAD, 64 runs (172 atoms): 3,918 to 6,129 s each on 4 vCPUs (AMD EPYC).", "r²SCAN relaxation in VASP, 125 runs (172 atoms): 1,512 to 23,569 s each on 16 vCPUs (AMD EPYC, Intel Xeon).", "HSE06 single point in VASP, 4 runs (172 atoms): 1,584 to 2,868 s each on 16 vCPUs (AMD EPYC).", "r²SCAN relaxation in VASP, with no result as it passed its time limit, 2 runs: 24,004 s each on 16 vCPUs (AMD EPYC)."]}